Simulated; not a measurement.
{"formula": "MgAl2TeO6", "space_group": "C2/c", "property": "spin–orbit splittings at the band edges", "method": {"name": "r²SCAN with spin–orbit coupling", "program": "dft", "known_error": "In our tests on 11 semiconductors with no atom heavier than tellurium, r²SCAN's split-off energies were typically 5% under the measured ones (in Carrier and Wei, arXiv:cond-mat/0403409), while its gaps are usually too narrow, and its spin splittings have had only one test against measurement (Sakano et al., arXiv:1205.3005)."}, "notes": ["The bands, and so the gap, were made self-consistent with spin–orbit coupling, with no atom moved.", "The crystal has an inversion, which with time reversal keeps every level twofold, so no band's spins are split.", "Coordinates of k are in the reciprocal axes of the conventional cell.", "The remaining notes are on the crystal's structure and ground state.", "The gap in r²SCAN is typically 20 to 30% too narrow, by our tests."], "structure": {"cell": {"a": 10.083, "b": 8.618, "c": 5.475, "beta": 104.35}, "sites": [["Mg", "4e", 0, 0.0938, 0.25], ["Al", "8f", 0.2089, 0.405, 0.2597], ["Te", "4e", 0, 0.7186, 0.25], ["O", "8f", 0.1047, 0.1087, 0.6469], ["O", "8f", 0.1198, 0.2398, 0.1125], ["O", "8f", 0.1653, 0.4454, 0.54]], "relaxed_in": "r²SCAN", "starting_structure": "a calculated one from the Alexandria database"}, "values": {"r²SCAN_gap_without_the_coupling_eV": 3.72, "r²SCAN_gap_with_the_coupling_eV": 3.68, "valence_top_at": "near k = (0.5, 0, 0.25)", "conduction_bottom_at": "zone-boundary point k = (1, 0, 0)", "valence_spin_splitting_meV": 0, "valence_spin_splitting_coefficient_α_eV_Å": 0, "conduction_spin_splitting_meV": 0, "conduction_spin_splitting_coefficient_α_eV_Å": 0}, "ground_state": {"method": "r²SCAN", "program": "dft", "energy_above_hull_meV_per_atom": 72, "magnetic_order": "none"}, "notes_on_the_results": {"notes": ["Without the coupling, neither edge is a threefold level that lies clear of the other bands, so no split-off energy is given."]}, "run_times": {"this_property": ["r²SCAN+SOC single point with band energies (20 atoms, 48 k-points, with a search for the band edges over many further k-points): 17 s on 16 vCPUs (AMD EPYC)."]}}